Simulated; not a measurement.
{"formula": "Li8TiO6", "space_group": "P6_3cm", "property": "band gap", "method": {"name": "HSE06, without phonons or spin–orbit coupling, but for the values that name the coupling", "program": "dft"}, "structure": {"cell": {"a": 5.523, "c": 10.72}, "sites": [["Li", "4b", "1/3", "2/3", 0], ["Li", "6c", 0.3148, 0, 0.1385], ["Li", "6c", 0.4005, 0, 0.7784], ["Ti", "2a", 0, 0, 0.4099], ["O", "2a", 0, 0, 0.238], ["O", "4b", "1/3", "2/3", 0.1908], ["O", "6c", 0.3142, 0, 0.9571]], "relaxed_in": "r²SCAN", "starting_structure": "a calculated one from the Materials Project"}, "values": {"band_gap_eV": 5.96, "gap_type": "indirect", "valence_top_at": "Γ", "conduction_bottom_at": "M", "least_direct_gap_eV": 6.01, "least_direct_gap_at": "Γ", "band_gap_with_spin_orbit_eV": 5.95}, "ground_state": {"method": "r²SCAN", "program": "dft", "energy_above_hull_meV_per_atom": 9, "band_gap_eV": 4.63, "magnetic_order": "none"}, "notes_on_the_results": {"notes": ["The gap with spin–orbit coupling is HSE06's, less the 0.01 eV that the coupling takes from the gap in r²SCAN on this structure."], "on_the_method": {"known_error": "In our tests on 35 oxides of early transition metals to which it gave over 4 eV, HSE06's gap was always wider than the measured one, mostly an edge of absorption, by 1.0 eV on average."}}, "run_times": {"this_property": ["HSE06 single point with band energies (30 atoms, 32 k-points, bands at 2 k-points): 23 s on 16 vCPUs (AMD EPYC 9R45).", "r²SCAN+SOC single point with band energies (30 atoms, 48 k-points, with a search for the band edges over many further k-points): 55 s on 16 vCPUs (Intel Xeon).", "Together these used 21 vCPU-minutes.", "Of these, the runs added for a study of the band edges with spin–orbit coupling (methods run: r²SCAN+SOC) used 15 vCPU-minutes.", "A calculation may also rest on runs that weren't added for it."]}}